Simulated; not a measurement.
{"formula": "VMoPt2", "space_group": "Cmmm", "property": "magnetic ordering temperature, exchange couplings and magnons", "method": {"name": "r²SCAN linear response, with a classical Monte Carlo", "program": "The DFT code and UppASD 6.0.2"}, "notes": ["The spins are turned slightly, with all the electrons free to relax, and the energy is mapped on E = −Σ J e·e over pairs of unit vectors, so a positive J favours parallel spins.", "The Curie–Weiss temperature is much rougher than an ordering temperature, and can have the wrong sign where couplings compete.", "A coupling's neighbours are the number of such pairs that an atom of its first site has, on average.", "The values leave out spin–orbit coupling.", "The remaining notes are on the crystal's structure and ground state.", "r²SCAN can give a metal moments that are too large, or that the real one lacks, and can choose the wrong order."], "caution": "Some of these results are doubtful; see the notes after them.", "structure": {"cell": {"a": 5.407, "b": 8.049, "c": 2.711}, "sites": [["V", "2a", 0, 0, 0], ["Mo", "2b", 0.5, 0, 0], ["Pt", "4f", 0.25, 0.25, 0.5]], "relaxed_in": "r²SCAN", "starting_structure": "a calculated one from the Alexandria database"}, "values": {"neel_temperature_K": 446, "mean_field_temperature_K": 675, "curie_weiss_temperature_K": 16, "model_keeps_the_order": true, "magnon_bandwidth_meV": 679, "fastest_magnon_speed_km_per_s": 160, "slowest_magnon_speed_km_per_s": 59, "mean_spins_with_what_they_induce_μB": {"V": 0.69}, "chief_couplings": [{"pair": "V–V", "distance_Å": 2.71, "neighbours": 2, "spins": "opposed", "J_meV": -45.1}, {"pair": "V–V", "distance_Å": 5.41, "neighbours": 2, "spins": "parallel", "J_meV": 22.3}, {"pair": "V–V", "distance_Å": 5.42, "neighbours": 2, "spins": "parallel", "J_meV": 8.0}, {"pair": "V–V", "distance_Å": 5.55, "neighbours": 8, "spins": "parallel", "J_meV": 3.5}, {"pair": "V–V", "distance_Å": 7.27, "neighbours": 8, "spins": "opposed", "J_meV": 1.0}, {"pair": "V–V", "distance_Å": 9.45, "neighbours": 8, "spins": "parallel", "J_meV": -1.8}, {"pair": "V–V", "distance_Å": 10.81, "neighbours": 2, "spins": "parallel", "J_meV": 6.6}]}, "ground_state": {"method": "r²SCAN", "program": "dft", "energy_above_hull_meV_per_atom": 46, "magnetic_order": "antiferromagnetic"}, "notes_on_the_results": {"notes": ["In this calculation it is a metal. The moment on Mo (0.39 μB) counts as induced, and not as a spin. Induced moments are by Hirshfeld's partitioning.", "All of one atom's couplings add up to: V +174 meV. In such a sum each counts as positive where it favours this order. The model fades them out between 12 and 24 Å, and each sum is of the faded ones, though the chief couplings are given whole. In the model, parallel spins lie 85 meV per spin above this order, with the structure held.", "In the model this order is stable against every small turn, so no spiral, canting or other order lies lower.", "Moments this small change their size as they turn, which the model leaves out, so the temperatures may be wrong by a factor of two or more.", "The magnons are from linear spin-wave theory without anisotropy. The higher magnons would be broadened by the electrons' spin flips. The model holds these small moments at a fixed size, so its magnons may be far off.", "The response is on a k-mesh of 729 points, with a smearing of 0.1 eV.", "A metal's distant couplings converge slowly. In our test on 142 metals of up to 16 atoms, by the force theorem, a k-mesh 1.5 times as fine, with the couplings faded out by 36 Å, changed the mean-field temperature by a median 1%. It changed those stiffnesses and magnon speeds that we would give as values by a median 3%, and one in ten by over 14%, and it reversed the order's stability against small turns in 9 of the metals."]}, "run_times": {"this_property": ["r²SCAN single point (8 atoms, 5×5×5 k-mesh, spin-polarised, light settings): 15 s on 4 vCPUs (Intel Xeon).", "r²SCAN single point with exchange couplings (8 atoms, 9×9×9 k-mesh, spin-polarised): 19 min on 8 vCPUs (Intel Xeon).", "UppASD, classical Heisenberg Monte Carlo temperature scan with the model's ground state and spin waves (2 spins and 984 couplings per cell, supercells of some thousands of spins): 6.8 min on 2 vCPUs (AMD EPYC).", "Together these used 2.7 vCPU-hours."]}}